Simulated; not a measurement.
{"formula": "NbAu3Zn2", "space_group": "P4/mmm", "property": "optical response and colour of a metal", "method": {"name": "r²SCAN", "program": "dft", "known_error": "In our tests on 21 metals, its reflectance near 633 nm missed the measured one by 4 percentage points in the median, but by 19 to 28 in copper, TiN and AuAl₂, and in an earlier test by 38 in VN."}, "notes": ["The spectrum is that of independent particles, without local fields or spin–orbit coupling. The free electrons' damping isn't calculated, but taken as 0.1 eV. The transitions between bands are smeared by 0.1 eV, and their lifetimes, which would smooth peaks and dips, are left out.", "A reflectance is a flat surface's at normal incidence, and the colour is that of its mirror reflection in daylight. They and ε are means over polarisations. The film is free-standing and has that mean ε, and the sunlight is AM1.5G. The sphere is far smaller than the wavelength, and a value for a range is a mean over photon energy. The dip is the lowest clear local minimum from 390 to 750 nm, and its place is only rough.", "r²SCAN puts the filled d bands of Au too high, so any transitions from them begin too low, in a true metal by some tenths of an eV.", "The lowest plasmon is taken as the first energy at which ε₁ rises through zero with an ε₂ under 2, or under 5 if that zero is sharp. The strongest peak of energy loss can lie far higher. Over 8 eV ε₁ often grazes zero, so the plasmon can be many eV wide, and another zero could have counted. Its energy hasn't been tested against measurement."], "structure": {"cell": {"a": 2.983, "c": 10.949}, "sites": [["Nb", "1a", 0, 0, 0], ["Au", "1d", 0.5, 0.5, 0.5], ["Au", "2h", 0.5, 0.5, 0.1796], ["Zn", "2g", 0, 0, 0.3397]], "relaxed_in": "r²SCAN", "starting_structure": "a calculated one from the Alexandria database"}, "values": {"unscreened_plasma_energy_of_free_electrons_eV": 6.67, "least_unscreened_plasma_energy_over_polarisations_eV": 4.98, "polarisation_of_plasmon_and_onset": "across c", "lowest_plasmon_eV": 11.94, "interband_onset_eV": null, "reflectance_percent": {"450 nm": 53, "550 nm": 54, "633 nm": 56, "650 nm": 56}, "permittivity_at_633_nm": {"ε1": -4.7, "ε2": 14}, "dip_in_reflectance": {"wavelength_nm": 510, "reflectance_percent": 51}, "interband_ε2": {"0.5 eV": 94, "0.75 eV": 65, "1 eV": 39, "1.25 eV": 22, "1.5 eV": 12, "2 eV": 14, "3 eV": 15, "5 eV": 5.7}, "plasmonic_quality_−ε1/ε2_at_633_nm": 0.34, "colour_CIELAB": {"L*": 78, "a*": 3, "b*": 1, "C*": 3}, "sunlight_absorbed_by_an_opaque_piece_percent": 30, "daylight_through_a_10_nm_film_percent": 30, "width_of_hyperbolic_range_eV": 0.0, "absorption_of_a_small_sphere_in_water_um2_per_um3": {"400 to 700 nm": 18, "700 to 1350 nm": 3.6}, "mean_interband_ε2_from_800_to_2500_nm": 43}, "ground_state": {"method": "r²SCAN", "program": "dft", "energy_above_hull_meV_per_atom": 10, "magnetic_order": "none"}, "notes_on_the_results": {"notes": ["The free electrons' plasma energy is 6.67 eV (7.4 across c and 5.0 along c). The plasmon is given for light polarised across c, where the crystal conducts best. With the transitions between bands, the lowest plasmon lies at 11.94 eV, where that polarisation's ε₁ rises through zero and ε₂, with the free electrons' part, is 1.9.", "Up to 8 eV, the mean ε₂ of the transitions between bands has a local peak of 16 at 2.8 eV. For light polarised across c, the ε₂ of the transitions between bands is already over 1 at 0.3 eV, the lowest energy that is looked at, so no onset is given. A clear window, in which it stays under 1 just above the plasmon, is looked for only where the plasmon lies under 5 eV.", "The absorption of a small sphere of it in water has no strong, clear peak between 0.5 and 5 eV, but rises to 88 μm² per μm³ by 5 eV. The sphere's plasmon needs ε₁ near −3.5 and a small ε₂.", "From 5.60 eV to 6.18 eV, ε₁ is negative for one polarisation and positive for another, and that is the widest of several such stretches. But to count as hyperbolic it has to be larger in size than ε₂ in both, and no such range is 0.05 eV wide. Within that stretch it comes nearest at 5.80 eV, where ε is −0.86 + 6.1i across c and 0.53 + 5.2i along c."]}, "run_times": {"this_property": ["r²SCAN single point with independent-particle optics (6 atoms, 600 k-points, 300-point k-mesh for the optics, 84 bands, k·p interpolation between the k-points): 45 s on 4 vCPUs (AMD EPYC)."]}}